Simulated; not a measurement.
{"series": "Core levels after adsorption of Ru(EtCp)2 on β-Si₃N₄(0001)", "what_changes": "how the surface is ended", "about": "These values are gathered from the members' own records, and the series may have further members that aren't given here. A pair of members is compared in the methods that have both. The methods disagree on it if two put it in opposite orders, each by more than any stated margin, and it's otherwise too close to tell if one is within that margin. Signs are counted likewise. A percentage is null where the mean size is within the margin. Agreement between methods doesn't show that they're right.", "quantities": [{"quantity": "Ru 3d5/2 binding energy from the clean face's vacuum level, in eV", "methods_and_checks": ["Plane-wave PAW DFT in VASP 6.6.1, as the difference of total energies with and without a core hole, corrected on a surface for the hole's periodic images. Each functional takes the same structure, which r²SCAN+rVV10 in our DFT code relaxed, mostly from a learned potential's proposal. Each element's binding energies are tied to one measured line, so the functionals' agreement on their size shows little, and it's their changes between members that test them. The runs have a frozen core, and on our test molecules r²SCAN's 2p shifts of Al, Si, P and S were on average 6 to 7% larger than all-electron PySCF's, by up to 0.6 eV, and some metals' were off by as large a share or more. A small shift whose initial- and final-state parts nearly cancel can be off by a larger one. A member with unlike atoms of an element gives the sort that its note names. Unless the quantity names an element, that atom can be of another element from one member to the next, as the one that binds comes first. Outside metals each face has its own zero, its vacuum level, so a change of binding energy between faces includes that of their potentials, and spectra wouldn't show it as it stands. Members can differ in their site and coverage, and their own records have the known errors."], "members": [{"member": "bare β-Si₃N₄(0001)", "note": "3d5/2 of Ru in Ru(EtCp)2, bonded to 7 C, and to N and Si of the surface; its own record has a doubt; its sort is unchecked against measurements", "r²SCAN": 286.48, "HSE06": 286.54, "PBEsol": 286.31}, {"member": "β-Si₃N₄(0001) with 6.0 NH₂ and 6.0 NH per nm²", "note": "3d5/2 of Ru in Ru(EtCp)2 (which has no bond to the surface), bonded to 10 C; its sort is unchecked against measurements", "r²SCAN": 284.71, "HSE06": 284.7, "PBEsol": 284.62}], "agreement": {"margin": 0.1, "all methods": {"on_each_member's_sign": {"agree": 2, "disagree": 0}, "on_each_pair's_order": {"agree": 1, "disagree": 0}}, "HSE06 against r²SCAN": {"on_each_member's_sign": {"agree": 2, "disagree": 0}, "on_each_pair's_order": {"agree": 1, "disagree": 0}, "mean_difference": 0.025, "mean_absolute_difference_as_percent_of_the_mean_size": 0.0, "mean_absolute_difference_in_changes_between_members_as_percent_of_their_mean_size": 4.0}, "PBEsol against r²SCAN": {"on_each_member's_sign": {"agree": 2, "disagree": 0}, "on_each_pair's_order": {"agree": 1, "disagree": 0}, "mean_difference": -0.13, "mean_absolute_difference_as_percent_of_the_mean_size": 0.0, "mean_absolute_difference_in_changes_between_members_as_percent_of_their_mean_size": 4.5}}}, {"quantity": "shift from free Ru(EtCp)2's Ru bonded to 10 C, in eV", "methods_and_checks": ["Plane-wave PAW DFT in VASP 6.6.1, as the difference of total energies with and without a core hole, corrected on a surface for the hole's periodic images. Each functional takes the same structure, which r²SCAN+rVV10 in our DFT code relaxed, mostly from a learned potential's proposal. Each element's binding energies are tied to one measured line, so the functionals' agreement on their size shows little, and it's their changes between members that test them. The runs have a frozen core, and on our test molecules r²SCAN's 2p shifts of Al, Si, P and S were on average 6 to 7% larger than all-electron PySCF's, by up to 0.6 eV, and some metals' were off by as large a share or more. A small shift whose initial- and final-state parts nearly cancel can be off by a larger one. A member with unlike atoms of an element gives the sort that its note names. Unless the quantity names an element, that atom can be of another element from one member to the next, as the one that binds comes first. Outside metals each face has its own zero, its vacuum level, so a change of binding energy between faces includes that of their potentials, and spectra wouldn't show it as it stands. Members can differ in their site and coverage, and their own records have the known errors."], "members": [{"member": "bare β-Si₃N₄(0001)", "note": "3d5/2 of Ru in Ru(EtCp)2, bonded to 7 C, and to N and Si of the surface; counted from free Ru(EtCp)2's Ru bonded to 10 C; its own record has a doubt; its sort is unchecked against measurements", "HSE06": 1.05, "PBEsol": 0.88}, {"member": "β-Si₃N₄(0001) with 6.0 NH₂ and 6.0 NH per nm²", "note": "3d5/2 of Ru in Ru(EtCp)2 (which has no bond to the surface), bonded to 10 C; counted from free Ru(EtCp)2's Ru bonded to 10 C; its sort is unchecked against measurements", "r²SCAN": -0.77, "HSE06": -0.79, "PBEsol": -0.8}]}, {"quantity": "C 1s binding energy from the clean face's vacuum level, in eV", "methods_and_checks": ["Plane-wave PAW DFT in VASP 6.6.1, as the difference of total energies with and without a core hole, corrected on a surface for the hole's periodic images. Each functional takes the same structure, which r²SCAN+rVV10 in our DFT code relaxed, mostly from a learned potential's proposal. Each element's binding energies are tied to one measured line, so the functionals' agreement on their size shows little, and it's their changes between members that test them. The runs have a frozen core, and on our test molecules r²SCAN's 2p shifts of Al, Si, P and S were on average 6 to 7% larger than all-electron PySCF's, by up to 0.6 eV, and some metals' were off by as large a share or more. A small shift whose initial- and final-state parts nearly cancel can be off by a larger one. A member with unlike atoms of an element gives the sort that its note names. Unless the quantity names an element, that atom can be of another element from one member to the next, as the one that binds comes first. Outside metals each face has its own zero, its vacuum level, so a change of binding energy between faces includes that of their potentials, and spectra wouldn't show it as it stands. Members can differ in their site and coverage, and their own records have the known errors."], "members": [{"member": "bare β-Si₃N₄(0001)", "note": "1s of C in Ru(EtCp)2, bonded to H and 2 C, and to N of the surface; its own record has a doubt; its sort is unchecked against measurements", "r²SCAN": 291.26, "HSE06": 291.35, "PBEsol": 291.32}, {"member": "β-Si₃N₄(0001) with 6.0 NH₂ and 6.0 NH per nm²", "note": "1s of C in Ru(EtCp)2 (which has no bond to the surface), bonded to H, 2 C and Ru; its sort is unchecked against measurements", "r²SCAN": 289.02, "HSE06": 289.09, "PBEsol": 289.12}], "agreement": {"margin": 0.1, "all methods": {"on_each_member's_sign": {"agree": 2, "disagree": 0}, "on_each_pair's_order": {"agree": 1, "disagree": 0}}, "HSE06 against r²SCAN": {"on_each_member's_sign": {"agree": 2, "disagree": 0}, "on_each_pair's_order": {"agree": 1, "disagree": 0}, "mean_difference": 0.08, "mean_absolute_difference_as_percent_of_the_mean_size": 0.0, "mean_absolute_difference_in_changes_between_members_as_percent_of_their_mean_size": 0.9}, "PBEsol against r²SCAN": {"on_each_member's_sign": {"agree": 2, "disagree": 0}, "on_each_pair's_order": {"agree": 1, "disagree": 0}, "mean_difference": 0.08, "mean_absolute_difference_as_percent_of_the_mean_size": 0.0, "mean_absolute_difference_in_changes_between_members_as_percent_of_their_mean_size": 1.8}}}, {"quantity": "shift from free Ru(EtCp)2's C bonded to H, 2 C and Ru, in eV", "methods_and_checks": ["Plane-wave PAW DFT in VASP 6.6.1, as the difference of total energies with and without a core hole, corrected on a surface for the hole's periodic images. Each functional takes the same structure, which r²SCAN+rVV10 in our DFT code relaxed, mostly from a learned potential's proposal. Each element's binding energies are tied to one measured line, so the functionals' agreement on their size shows little, and it's their changes between members that test them. The runs have a frozen core, and on our test molecules r²SCAN's 2p shifts of Al, Si, P and S were on average 6 to 7% larger than all-electron PySCF's, by up to 0.6 eV, and some metals' were off by as large a share or more. A small shift whose initial- and final-state parts nearly cancel can be off by a larger one. A member with unlike atoms of an element gives the sort that its note names. Unless the quantity names an element, that atom can be of another element from one member to the next, as the one that binds comes first. Outside metals each face has its own zero, its vacuum level, so a change of binding energy between faces includes that of their potentials, and spectra wouldn't show it as it stands. Members can differ in their site and coverage, and their own records have the known errors."], "members": [{"member": "bare β-Si₃N₄(0001)", "note": "1s of C in Ru(EtCp)2, bonded to H and 2 C, and to N of the surface; counted from free Ru(EtCp)2's C bonded to H, 2 C and Ru (the one at 289.88 eV in r²SCAN, 1.43, 1.43 and 2.18 Å from its heavy neighbours); its own record has a doubt; its sort is unchecked against measurements", "r²SCAN": 1.38, "HSE06": 1.39, "PBEsol": 1.32}, {"member": "β-Si₃N₄(0001) with 6.0 NH₂ and 6.0 NH per nm²", "note": "1s of C in Ru(EtCp)2 (which has no bond to the surface), bonded to H, 2 C and Ru; counted from free Ru(EtCp)2's C bonded to H, 2 C and Ru (the mean of 8 such atoms, at 289.82 eV in r²SCAN, which lie from 289.76 to 289.88); its sort is unchecked against measurements", "r²SCAN": -0.8, "HSE06": -0.81, "PBEsol": -0.83}], "agreement": {"margin": 0.1, "all methods": {"on_each_member's_sign": {"agree": 2, "disagree": 0}, "on_each_pair's_order": {"agree": 1, "disagree": 0}}, "HSE06 against r²SCAN": {"on_each_member's_sign": {"agree": 2, "disagree": 0}, "on_each_pair's_order": {"agree": 1, "disagree": 0}, "mean_difference": 0.0, "mean_absolute_difference_as_percent_of_the_mean_size": 0.9, "mean_absolute_difference_in_changes_between_members_as_percent_of_their_mean_size": 0.9}, "PBEsol against r²SCAN": {"on_each_member's_sign": {"agree": 2, "disagree": 0}, "on_each_pair's_order": {"agree": 1, "disagree": 0}, "mean_difference": -0.045, "mean_absolute_difference_as_percent_of_the_mean_size": 4.1, "mean_absolute_difference_in_changes_between_members_as_percent_of_their_mean_size": 1.4}}}, {"quantity": "shift from free Ru(EtCp)2's C bonded to 3 C and Ru, in eV", "methods_and_checks": ["Plane-wave PAW DFT in VASP 6.6.1, as the difference of total energies with and without a core hole, corrected on a surface for the hole's periodic images. Each functional takes the same structure, which r²SCAN+rVV10 in our DFT code relaxed, mostly from a learned potential's proposal. Each element's binding energies are tied to one measured line, so the functionals' agreement on their size shows little, and it's their changes between members that test them. The runs have a frozen core, and on our test molecules r²SCAN's 2p shifts of Al, Si, P and S were on average 6 to 7% larger than all-electron PySCF's, by up to 0.6 eV, and some metals' were off by as large a share or more. A small shift whose initial- and final-state parts nearly cancel can be off by a larger one. A member with unlike atoms of an element gives the sort that its note names. Unless the quantity names an element, that atom can be of another element from one member to the next, as the one that binds comes first. Outside metals each face has its own zero, its vacuum level, so a change of binding energy between faces includes that of their potentials, and spectra wouldn't show it as it stands. Members can differ in their site and coverage, and their own records have the known errors."], "members": [{"member": "bare β-Si₃N₄(0001)", "note": "1s of C in Ru(EtCp)2, bonded to 3 C and Ru; counted from free Ru(EtCp)2's C bonded to 3 C and Ru; its own record has a doubt; its sort is unchecked against measurements. Its energy was slow to settle, probably as electrons drifted into a level that the hole pulls down, so every functional's value may include some or all of that transfer.", "HSE06": 1.06, "PBEsol": 0.92}, {"member": "β-Si₃N₄(0001) with 6.0 NH₂ and 6.0 NH per nm²", "note": "1s of C in Ru(EtCp)2 (which has no bond to the surface), bonded to 3 C and Ru; counted from free Ru(EtCp)2's C bonded to 3 C and Ru; its sort is unchecked against measurements", "r²SCAN": -0.86, "HSE06": -0.87, "PBEsol": -0.89}]}, {"quantity": "shift from free Ru(EtCp)2's C bonded to 2 H and 2 C, in eV", "methods_and_checks": ["Plane-wave PAW DFT in VASP 6.6.1, as the difference of total energies with and without a core hole, corrected on a surface for the hole's periodic images. Each functional takes the same structure, which r²SCAN+rVV10 in our DFT code relaxed, mostly from a learned potential's proposal. Each element's binding energies are tied to one measured line, so the functionals' agreement on their size shows little, and it's their changes between members that test them. The runs have a frozen core, and on our test molecules r²SCAN's 2p shifts of Al, Si, P and S were on average 6 to 7% larger than all-electron PySCF's, by up to 0.6 eV, and some metals' were off by as large a share or more. A small shift whose initial- and final-state parts nearly cancel can be off by a larger one. A member with unlike atoms of an element gives the sort that its note names. Unless the quantity names an element, that atom can be of another element from one member to the next, as the one that binds comes first. Outside metals each face has its own zero, its vacuum level, so a change of binding energy between faces includes that of their potentials, and spectra wouldn't show it as it stands. Members can differ in their site and coverage, and their own records have the known errors."], "members": [{"member": "bare β-Si₃N₄(0001)", "note": "1s of C in Ru(EtCp)2, bonded to 2 H and 2 C; the mean of 1 at 0.33 and 1 at 1.10 in r²SCAN; counted from free Ru(EtCp)2's C bonded to 2 H and 2 C; its own record has a doubt; its sort is unchecked against measurements", "r²SCAN": 0.72, "HSE06": 0.76, "PBEsol": 0.67}, {"member": "β-Si₃N₄(0001) with 6.0 NH₂ and 6.0 NH per nm²", "note": "1s of C in Ru(EtCp)2 (which has no bond to the surface), bonded to 2 H and 2 C; counted from free Ru(EtCp)2's C bonded to 2 H and 2 C; its sort is unchecked against measurements", "r²SCAN": -1.03, "HSE06": -1.03, "PBEsol": -1.07}], "agreement": {"margin": 0.1, "all methods": {"on_each_member's_sign": {"agree": 2, "disagree": 0}, "on_each_pair's_order": {"agree": 1, "disagree": 0}}, "HSE06 against r²SCAN": {"on_each_member's_sign": {"agree": 2, "disagree": 0}, "on_each_pair's_order": {"agree": 1, "disagree": 0}, "mean_difference": 0.02, "mean_absolute_difference_as_percent_of_the_mean_size": 2.3, "mean_absolute_difference_in_changes_between_members_as_percent_of_their_mean_size": 2.3}, "PBEsol against r²SCAN": {"on_each_member's_sign": {"agree": 2, "disagree": 0}, "on_each_pair's_order": {"agree": 1, "disagree": 0}, "mean_difference": -0.045, "mean_absolute_difference_as_percent_of_the_mean_size": 5.1, "mean_absolute_difference_in_changes_between_members_as_percent_of_their_mean_size": 0.6}}}, {"quantity": "shift from free Ru(EtCp)2's C bonded to 3 H and C, in eV", "methods_and_checks": ["Plane-wave PAW DFT in VASP 6.6.1, as the difference of total energies with and without a core hole, corrected on a surface for the hole's periodic images. Each functional takes the same structure, which r²SCAN+rVV10 in our DFT code relaxed, mostly from a learned potential's proposal. Each element's binding energies are tied to one measured line, so the functionals' agreement on their size shows little, and it's their changes between members that test them. The runs have a frozen core, and on our test molecules r²SCAN's 2p shifts of Al, Si, P and S were on average 6 to 7% larger than all-electron PySCF's, by up to 0.6 eV, and some metals' were off by as large a share or more. A small shift whose initial- and final-state parts nearly cancel can be off by a larger one. A member with unlike atoms of an element gives the sort that its note names. Unless the quantity names an element, that atom can be of another element from one member to the next, as the one that binds comes first. Outside metals each face has its own zero, its vacuum level, so a change of binding energy between faces includes that of their potentials, and spectra wouldn't show it as it stands. Members can differ in their site and coverage, and their own records have the known errors."], "members": [{"member": "bare β-Si₃N₄(0001)", "note": "1s of C in Ru(EtCp)2, bonded to 3 H and C; the mean of 1 at 0.20 and 1 at 1.25 in r²SCAN; counted from free Ru(EtCp)2's C bonded to 3 H and C; its own record has a doubt; its sort is unchecked against measurements", "r²SCAN": 0.73, "HSE06": 0.77, "PBEsol": 0.69}, {"member": "β-Si₃N₄(0001) with 6.0 NH₂ and 6.0 NH per nm²", "note": "1s of C in Ru(EtCp)2 (which has no bond to the surface), bonded to 3 H and C; counted from free Ru(EtCp)2's C bonded to 3 H and C; its sort is unchecked against measurements", "r²SCAN": -1.17, "HSE06": -1.16, "PBEsol": -1.19}], "agreement": {"margin": 0.1, "all methods": {"on_each_member's_sign": {"agree": 2, "disagree": 0}, "on_each_pair's_order": {"agree": 1, "disagree": 0}}, "HSE06 against r²SCAN": {"on_each_member's_sign": {"agree": 2, "disagree": 0}, "on_each_pair's_order": {"agree": 1, "disagree": 0}, "mean_difference": 0.025, "mean_absolute_difference_as_percent_of_the_mean_size": 2.6, "mean_absolute_difference_in_changes_between_members_as_percent_of_their_mean_size": 1.6}, "PBEsol against r²SCAN": {"on_each_member's_sign": {"agree": 2, "disagree": 0}, "on_each_pair's_order": {"agree": 1, "disagree": 0}, "mean_difference": -0.03, "mean_absolute_difference_as_percent_of_the_mean_size": 3.2, "mean_absolute_difference_in_changes_between_members_as_percent_of_their_mean_size": 1.1}}}]}